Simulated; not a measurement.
{"formula": "Pd7Ge", "space_group": "Fm-3m", "property": "phonon spectrum", "method": {"name": "harmonic phonons by finite displacements in r²SCAN", "program": "Our DFT code for the forces and phonopy 4.13 for the interpolation, with our own scripts for the force constants and sums", "known_error": "In our tests of r²SCAN, 11 of 136 crystals with a measured structure had an imaginary mode, and in 7 crystals whose lowest mode was at 20i to 73i cm⁻¹, VASP's lay within 9 cm⁻¹ of it."}, "notes": ["The force constants are from frozen waves at 3 distinct wavevectors, on a superlattice that is at least 11 Å across.", "The electrons are smeared by 0.15 eV, which weakens any anomaly that comes from the Fermi surface.", "The zone's boundary is listed only where a wave doubles the cell.", "In a metal an imaginary mode can depend on the functional: in our test on a compound without moments, one of about 70i cm⁻¹ in r²SCAN was a real 75 in PBEsol.", "The k-points can move a metal's low modes far: in our tests a denser mesh raised one by half in one metal, and made a large imaginary one real in another.", "The dispersion's lines are in the reciprocal axes of the conventional cell, and run from Γ up to the wave that doubles the primitive cell. A point with * is interpolated, which is least sure for the lowest branches, and can make a real mode imaginary.", "A negative frequency is an imaginary one."], "caution": "Some of these results are doubtful; see the notes after them.", "structure": {"cell": {"a": 7.801}, "sites": [["Pd", "4a", 0, 0, 0], ["Pd", "24d", 0, 0.25, 0.25], ["Ge", "4b", 0.5, 0.5, 0.5]], "relaxed_in": "r²SCAN", "starting_structure": "a calculated one from the Alexandria database"}, "values": {"has_imaginary_modes": true, "most_imaginary_frequency_cm-1": -38, "most_imaginary_at": "Γ", "highest_frequency_cm-1": 240, "optical_frequencies_at_gamma_cm-1": [-38, -38, -38, 51, 51, 51, 112, 112, 138, 138, 138, 143, 143, 143, 203, 203, 203, 230, 230, 230, 240], "frequencies_at_zone_boundary_cm-1": {"X": [-21, 77, 77, 86, 86, 106, 107, 107, 114, 114, 114, 137, 139, 139, 142, 161, 161, 169, 193, 193, 194, 195, 195, 206], "L": [29, 29, 30, 65, 65, 85, 85, 115, 117, 117, 131, 137, 146, 146, 153, 153, 159, 168, 170, 170, 213, 213, 216, 219]}, "dispersion_cm-1": {"(ζ, 0, 0)": {"ζ = 0": [-38, -38, -38, 0, 0, 0, 51, 51, 51, 112, 112, 138, 138, 138, 143, 143, 143, 203, 203, 203, 230, 230, 230, 240], "ζ = 1/4*": [-36, -20, -20, 27, 27, 45, 59, 59, 64, 111, 118, 136, 136, 141, 142, 144, 144, 199, 199, 200, 226, 226, 226, 237], "ζ = 1/2*": [-31, 42, 42, 57, 57, 77, 77, 86, 88, 109, 128, 128, 133, 140, 147, 148, 148, 192, 192, 193, 216, 218, 218, 227], "ζ = 3/4*": [-24, 65, 65, 80, 80, 98, 98, 106, 107, 116, 116, 122, 138, 147, 147, 151, 156, 180, 188, 188, 202, 206, 206, 214], "ζ = 1": [-21, 77, 77, 86, 86, 106, 107, 107, 114, 114, 114, 137, 139, 139, 142, 161, 161, 169, 193, 193, 194, 195, 195, 206]}, "(ζ, ζ, 0)": {"ζ = 0": [-38, -38, -38, 0, 0, 0, 51, 51, 51, 112, 112, 138, 138, 138, 143, 143, 143, 203, 203, 203, 230, 230, 230, 240], "ζ = 1/4*": [-29, 12, 21, 25, 37, 60, 66, 69, 78, 113, 120, 136, 136, 138, 140, 144, 150, 194, 196, 200, 222, 223, 224, 234], "ζ = 1/2*": [-9, 53, 59, 62, 72, 75, 93, 104, 110, 121, 126, 135, 137, 137, 138, 155, 167, 171, 181, 191, 206, 209, 213, 220], "ζ = 3/4*": [-6, 73, 78, 86, 87, 90, 105, 106, 113, 115, 119, 126, 139, 146, 152, 153, 168, 180, 181, 183, 192, 200, 204, 205], "ζ = 1": [-21, 77, 77, 86, 86, 106, 107, 107, 114, 114, 114, 137, 139, 139, 142, 161, 161, 169, 193, 193, 194, 195, 195, 206]}, "(ζ, ζ, ζ)": {"ζ = 0": [-38, -38, -38, 0, 0, 0, 51, 51, 51, 112, 112, 138, 138, 138, 143, 143, 143, 203, 203, 203, 230, 230, 230, 240], "ζ = 1/8*": [-34, -28, -28, 19, 19, 44, 56, 56, 65, 114, 114, 137, 137, 139, 142, 144, 144, 200, 200, 202, 227, 227, 227, 238], "ζ = 1/4*": [-20, 12, 12, 43, 43, 66, 66, 85, 89, 119, 119, 134, 134, 138, 143, 148, 148, 191, 191, 198, 219, 222, 222, 232], "ζ = 3/8*": [22, 26, 26, 60, 60, 78, 78, 108, 120, 120, 122, 133, 138, 138, 147, 152, 152, 179, 179, 186, 215, 216, 216, 224], "ζ = 1/2": [29, 29, 30, 65, 65, 85, 85, 115, 117, 117, 131, 137, 146, 146, 153, 153, 159, 168, 170, 170, 213, 213, 216, 219]}}, "density_of_states": {"bin_width_cm-1": 20, "percent_of_modes": [2, 2, 4, 10, 9, 11, 15, 12, 8, 9, 12, 3], "percent_imaginary": 2.8}, "mean_frequency_cm-1": null, "zero_point_energy_meV_per_atom": null, "vibrational_entropy_J_per_K_mol_atoms": null, "isochoric_heat_capacity_J_per_K_mol_atoms": null}, "ground_state": {"method": "r²SCAN", "program": "our DFT code", "energy_above_hull_meV_per_atom": 48, "magnetic_order": "none"}, "notes_on_the_results": {"notes": ["The imaginary modes weren't calculated again with more k-points, although too few can make one where the bands are steep.", "There are imaginary modes at 2 of the 3 wavevectors that were calculated. The lowest calculated mode is 38i cm⁻¹ at Γ. It has 100% of its kinetic energy on Pd. Pd moves furthest. So the crystal, as calculated, would distort at 0 K, unless zero-point motion prevents it. Heat can make such a structure stable, which harmonic phonons can't show.", "The sums over the modes don't count as values, since they need every mode to be real. With every imaginary mode, which is 2.8% of all, taken as a real one of the same size, the sums over the zone give a mean frequency of 131 cm⁻¹, a zero-point energy of 24.4 meV per atom, and at 298 K an entropy of 40.6 and a heat capacity of 24.0 J/(K·mol of atoms)."]}, "run_times": {"this_property": ["Our DFT code, r²SCAN single point (8 atoms, 10×10×10 k-mesh): 8 s on 4 vCPUs (Intel Xeon).", "Our DFT code, r²SCAN single point, 10 runs: from 30 s (8 atoms, 10×10×10 k-mesh) to 2.9 min (16 atoms, 500 k-points) on 16 vCPUs, summing to 14 min.", "phonopy, phonon spectrum and thermal properties from given force constants (8 atoms): 2 s on 4 vCPUs (AMD EPYC).", "phonopy, phonon density of states from given force constants (8 atoms): 2 s on 4 vCPUs (AMD EPYC).", "phonopy, phonon dispersion from given force constants (8 atoms): 2 s on 4 vCPUs (AMD EPYC).", "Together these used 3.9 vCPU-hours."]}}